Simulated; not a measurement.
{"formula": "Ti2CoAl3", "space_group": "P6_3/mmc", "property": "orbital make-up of the electronic states", "method": {"name": "r²SCAN, with Löwdin's projections of the states", "program": "our DFT code", "known_error": "In our tests on 61 crystals, our DFT code and VASP agreed within 0.05 eV on a centre and 1 point on a share nine times in ten, but another choice of orbitals often changes a share by 10 to 60% of itself, and typically moves a centre by 0.1 eV, or by 0.3 for an early metal's d and 0.7 for a metal's p."}, "notes": ["Our DFT code projects the states on free atoms' orbitals, made orthogonal by Löwdin's method, and our own script averages over energy, so counts and shares are approximate.", "A shell's centre is the mean energy of the middle 80% of its filled states, over all its element's atoms, and its marks are the means around their 10% and 90% points. Its count includes its share of the bonds, so a formally empty shell has one too.", "Energies are from the Fermi level, and states are counted down to −12 eV, or −17 for Ti 3d and Al 3p. A shell may have gaps between its marks, so its centre is a mean and needn't be a level. Weight in a distant band can pull a mark far out, and the centre too.", "Densities of states are of both spins, and are converged to about 5%, except beside narrow peaks and in dips. Those at the Fermi level are averaged over about 0.1 eV, so beside a steep edge they take in its tail.", "The rest of the states lies in shells that aren't named, such as most elements' outer s, or in no orbital, as between the atoms. Most metals' empty p shells aren't projected on, so their neighbours' counts and shares take in part of that weight.", "The remaining notes are on the crystal's structure and ground state.", "r²SCAN puts the magnetic metals Cr, Fe and Co too low in energy beside many of their compounds, so one that has been made can seem unstable, most of all where that element is among its competing phases.", "r²SCAN can give a metal moments that are too large, or that the real one lacks, and can choose the wrong order."], "values": {"filled_shells": {"Ti 3d": {"electrons_per_atom": 2.9, "centre_eV": -1.4, "lower_mark_eV": -3.8, "upper_mark_eV": -0.3}, "Co 3d": {"electrons_per_atom": 8.0, "centre_eV": -1.68, "lower_mark_eV": -3.1, "upper_mark_eV": -0.5}, "Al 3p": {"electrons_per_atom": 2.5, "centre_eV": -3.38, "lower_mark_eV": -7.3, "upper_mark_eV": -0.9}}, "states_at_the_fermi_level_per_eV_per_atom": 0.44, "mean_states_per_eV_per_atom_in_ranges_from_the_fermi_level": {"−1.5 to 0 eV": 0.99, "−0.3 to 0 eV": 0.63, "0 to 0.3 eV": 0.46, "0 to 1.5 eV": 0.65}, "shares_at_the_fermi_level_percent": {"Ti 3d": 51, "Co 3d": 25, "Al 3p": 16, "the rest": 9}, "states_at_the_fermi_level_per_eV_per_atom_of_its_element": {"Ti 3d": 0.67, "Co 3d": 0.64, "Al 3p": 0.14}}, "structure": {"cell": {"a": 5.096, "c": 7.868}, "sites": [["Ti", "4f", "1/3", "2/3", 0.0633], ["Co", "2a", 0, 0, 0], ["Al", "6h", 0.8334, 0.6668, 0.25]], "relaxed_in": "r²SCAN", "starting_structure": "a calculated one from the Alexandria database"}, "ground_state": {"method": "r²SCAN", "program": "our DFT code", "energy_above_hull_meV_per_atom": 51, "magnetic_order": "ferromagnetic"}, "notes_on_the_results": {"notes": ["Within 1.5 eV of the Fermi level the density of states, per eV and atom and averaged over about 0.1 eV, is highest (1.38) at −1.20 eV. It stays above half of that from −1.88 to −0.18 eV, which reaches beyond those 1.5 eV. Within 1.5 eV of the Fermi level it is lowest (0.43) at +0.05 eV."]}, "run_times": {"this_property": ["Our DFT code, r²SCAN single point with density of states (12 atoms, 320 k-points, 2,025-point k-mesh for the density of states, spin-polarised): 27 s on 16 vCPUs (AMD EPYC)."]}}